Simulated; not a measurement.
{"formula": "NiSBr", "space_group": "Pmmn", "property": "orbital make-up of the electronic states", "method": {"name": "r²SCAN+rVV10, with Löwdin's projections of the states", "program": "our DFT code", "known_error": "In our tests on 61 crystals, our DFT code and VASP agreed within 0.05 eV on a centre and 1 point on a share nine times in ten, but another choice of orbitals often changes a share by 10 to 60% of itself, and typically moves a centre by 0.1 eV, or by 0.3 for an early metal's d and 0.7 for a metal's p."}, "notes": ["Our DFT code projects the states on free atoms' orbitals, made orthogonal by Löwdin's method, and our own script averages over energy, so counts and shares are approximate.", "A shell's centre is the mean energy of the middle 80% of its filled states, over all its element's atoms, and its marks are the means around their 10% and 90% points. Its count includes its share of the bonds, so a formally empty shell has one too.", "Energies are from the Fermi level, and states are counted down to −12 eV, or −17 for S 3p and Br 4p. A shell may have gaps between its marks, so its centre is a mean and needn't be a level. Weight in a distant band can pull a mark far out, and the centre too.", "Densities of states are of both spins, and are converged to about 5%, except beside narrow peaks and in dips. Those at the Fermi level are averaged over about 0.1 eV, so beside a steep edge they take in its tail.", "The rest of the states lies in shells that aren't named, such as most elements' outer s, or in no orbital, as between the atoms. Most metals' empty p shells aren't projected on, so their neighbours' counts and shares take in part of that weight.", "These states are calculated without spin–orbit coupling, which would split Br 4p.", "The remaining notes are on the crystal's structure and ground state.", "Without a U, r²SCAN+rVV10 can turn an insulating oxide or halide with moments into a metal.", "r²SCAN+rVV10 can give a metal moments that are too large, or that the real one lacks, and can choose the wrong order."], "values": {"filled_shells": {"Ni 3d": {"electrons_per_atom": 8.5, "centre_eV": -2.78, "lower_mark_eV": -4.8, "upper_mark_eV": -1.4}, "S 3p": {"electrons_per_atom": 4.5, "centre_eV": -4.09, "lower_mark_eV": -6.4, "upper_mark_eV": -1.2}, "Br 4p": {"electrons_per_atom": 5.3, "centre_eV": -3.37, "lower_mark_eV": -5.5, "upper_mark_eV": -1.4}}, "states_at_the_fermi_level_per_eV_per_atom": 0.5, "mean_states_per_eV_per_atom_in_ranges_from_the_fermi_level": {"−1.5 to 0 eV": 0.48, "−0.3 to 0 eV": 0.26, "0 to 0.3 eV": 0.62, "0 to 1.5 eV": 0.64}, "shares_at_the_fermi_level_percent": {"S 3p": 41, "Ni 3d": 38, "Br 4p": 18, "the rest": 3}, "states_at_the_fermi_level_per_eV_per_atom_of_its_element": {"Ni 3d": 0.56, "S 3p": 0.61, "Br 4p": 0.26}}, "structure": {"origin_choice": 2, "cell": {"a": 3.345, "b": 4.759, "c": 7.498}, "sites": [["Ni", "2a", 0.25, 0.25, 0.117], ["S", "2b", 0.25, 0.75, 0.0808], ["Br", "2b", 0.25, 0.75, 0.6545]], "relaxed_in": "r²SCAN+rVV10", "starting_structure": "a calculated one, made by putting other elements into a structure from the Materials Project or the Crystallography Open Database and relaxing it with the learned potential PET-OMat"}, "ground_state": {"method": "r²SCAN+rVV10", "program": "our DFT code", "energy_above_hull_meV_per_atom": 138, "magnetic_order": "antiferromagnetic"}, "notes_on_the_results": {"notes": ["Within 1.5 eV of the Fermi level the density of states, per eV and atom and averaged over about 0.1 eV, is highest (1.54) at the lower end of that range. Within 1.5 eV of the Fermi level it is lowest (0.16) at −0.30 eV."]}, "run_times": {"this_property": ["Our DFT code, r²SCAN+rVV10 single point with density of states (12 atoms, 275 k-points, 1,280-point k-mesh for the density of states, spin-polarised): 2.2 min on 16 vCPUs (Intel Xeon)."]}}